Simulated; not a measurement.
{"formula": "SrHfTe3", "space_group": "C2/m", "property": "lattice thermal conductivity", "of": {"temperature_K": 600}, "method": {"name": "the phonons' Boltzmann equation with three-phonon, four-phonon and isotope scattering, and wave-like tunnelling between branches, on forces from r²SCAN+rVV10", "program": "The DFT code, phono3py 4.13 and FourPhonon 1.3, with our own scripts for the force constants", "known_error": "In our test of r²SCAN near 300 K on 7 crystals with such strongly damped phonons, it was typically a factor of 1.4 from the measured value, and mostly too low."}, "notes": ["The crystal is taken as perfectly ordered, and any mixing of its elements on one kind of site, as in a solid solution, would usually lower the conductivity, and greatly if their masses differ widely.", "The conductivity is a mean over directions, for the perfect lattice as it is at 0 K, whether or not that survives to this temperature.", "The force constants were fitted to the forces in 142 randomly displaced supercells, with Born charges found by perturbation theory with r²SCAN.", "The strongest bonds set the cubic forces' share, which says little of a loosely held atom.", "The carriers' medians are weighted by the heat that each mode carries, and that of the free path needn't be the product of the other two. These medians follow whichever modes still carry the heat, so more scattering can raise them.", "The carriers' speed along a direction is only its part that way, and the figures that name no direction are of the mean.", "Branches are counted from the lowest at each wavevector.", "The phonons' mesh has 990 wavevectors, and a listed mode's share of the heat is that of all its equivalent wavevectors together. The modes nearest Γ also stand for the longer waves that the mesh misses, so their shares, and those of the lowest frequencies, depend on the mesh.", "Tunnelling between branches is in the conductivity, and is left out of the shares of the heat and of the medians.", "An element's sites are numbered in the order in which the structure lists them.", "Wavevectors q are in the reciprocal axes of the conventional cell.", "The values leave out spin–orbit coupling.", "The remaining notes are on the crystal's structure and ground state.", "Without spin–orbit coupling, a narrow gap in r²SCAN+rVV10 of a compound of Sb, Te, Hg or Tl can be too wide as well as too narrow.", "With spin–orbit coupling a gap in r²SCAN+rVV10 is usually too narrow, so it needn't be nearer the real one than the gap without."], "caution": "Some of these results are doubtful; see the notes after them.", "values": {"conductivity_W_per_m_K": 0.89, "conductivity_by_axis_W_per_m_K": {"a": 1.1, "b": 0.98, "c": 0.72}, "principal_conductivities_W_per_m_K": [0.53, 0.98, 1.2], "isotopically_pure_conductivity_W_per_m_K": 0.89, "conductivity_in_100_nm_grains_W_per_m_K": 0.74, "conductivity_by_axis_within_one_100_nm_grain_W_per_m_K": {"a": 0.93, "b": 0.83, "c": 0.61}, "frequency_below_which_heat_is_carried_in_100_nm_grains_cm-1": {"50%": 31, "90%": 100}, "percent_of_heat_by_the_lowest_three_branches_in_100_nm_grains": 69, "lattice_thermal_diffusivity_mm2_per_s": 0.79, "isochoric_heat_capacity_MJ_per_m3_K": 1.13, "heat_carriers": {"median_free_path_nm": 12, "median_speed_km_per_s": 1.5, "median_lifetime_ps": 7.6, "percent_of_heat_capacity_that_carries_half_the_heat": 1.4}, "heat_carriers_along_the_best_direction": {"median_speed_km_per_s": 1.2, "median_lifetime_ps": 7.0, "percent_of_heat_capacity_that_carries_half_the_heat": 1.2}, "heat_carriers_along_the_worst_direction": {"median_speed_km_per_s": 0.94, "median_lifetime_ps": 9.6, "percent_of_heat_capacity_that_carries_half_the_heat": 0.58}, "frequency_below_which_heat_is_carried_cm-1": {"50%": 27, "90%": 84}, "percent_of_heat_by_frequency_cm-1": {"0 to 20": 31, "20 to 40": 41, "40 to 60": 13, "60 to 80": 5, "80 to 100": 3, "100 to 120": 3, "over 120": 5}, "percent_of_heat_by_branch": {"1": 24, "2": 24, "3": 27, "4": 3, "5": 2, "6": 3, "7 to 30": 17}, "modes_that_carry_the_most_heat": [{"branch": 3, "at": "q = (1/11, 0, 0)", "equivalent_wavevectors": 2, "frequency_cm-1": 13, "speed_km_per_s": 3.1, "lifetime_ps": 74, "percent_of_heat": 3.4}, {"branch": 3, "at": "q = (0, 1/5, 0)", "equivalent_wavevectors": 2, "frequency_cm-1": 18, "speed_km_per_s": 3.5, "lifetime_ps": 28, "percent_of_heat": 2.3}, {"branch": 3, "at": "q = (1/11, 1/5, −1/9)", "equivalent_wavevectors": 4, "frequency_cm-1": 22, "speed_km_per_s": 3.1, "lifetime_ps": 20, "percent_of_heat": 1.9}, {"branch": 1, "at": "q = (1/11, 0, −1/9)", "equivalent_wavevectors": 2, "frequency_cm-1": 8, "speed_km_per_s": 1.5, "lifetime_ps": 120, "percent_of_heat": 1.4}, {"branch": 3, "at": "q = (1/11, 1/5, 0)", "equivalent_wavevectors": 4, "frequency_cm-1": 23, "speed_km_per_s": 3.3, "lifetime_ps": 13, "percent_of_heat": 1.4}, {"branch": 3, "at": "q = (0, 0, 1/9)", "equivalent_wavevectors": 2, "frequency_cm-1": 11, "speed_km_per_s": 2.3, "lifetime_ps": 48, "percent_of_heat": 1.4}, {"branch": 2, "at": "q = (1/11, 0, −1/9)", "equivalent_wavevectors": 2, "frequency_cm-1": 8, "speed_km_per_s": 1.6, "lifetime_ps": 92, "percent_of_heat": 1.4}, {"branch": 2, "at": "q = (1/11, 1/5, 0)", "equivalent_wavevectors": 4, "frequency_cm-1": 13, "speed_km_per_s": 2.0, "lifetime_ps": 33, "percent_of_heat": 1.3}], "heat_capacity_weighted_anharmonic_linewidth_percent_of_frequency": 5.1, "cubic_forces_at_classical_thermal_displacements_percent_of_harmonic": 28, "four_phonon_percent_of_heat_carrying_phonons_scattering": 11, "tunnelling_percent_of_conductivity": 19}, "structure": {"cell": {"a": 7.534, "b": 12.743, "c": 8.12, "beta": 111.05}, "sites": [["Sr", "2a", 0, 0, 0], ["Sr", "2d", 0, 0.5, 0.5], ["Hf", "4g", 0, 0.3341, 0], ["Te", "4i", 0.2754, 0, 0.7741], ["Te", "8j", 0.2232, 0.3124, 0.7745]], "relaxed_in": "r²SCAN+rVV10", "starting_structure": "a calculated one from the Alexandria database"}, "ground_state": {"method": "r²SCAN+rVV10", "program": "dft", "energy_above_hull_meV_per_atom": 97, "magnetic_order": "none"}, "notes_on_the_results": {"notes": ["The direction of the lowest principal value lies 12° from the normal to a and b.", "The conductivity would be 11% higher without four-phonon scattering, and unchanged in the relaxation-time approximation.", "Our own correction for the longest sound waves, which phono3py's mesh samples poorly, gives 8% of the conductivity.", "The grains' walls are taken to scatter every phonon. The conductivity in grains includes 0.17 W/(m K) of tunnelling, which was calculated again with the walls' scattering added to the modes' widths. The values by axis within one grain include tunnelling.", "Tunnelling isn't calculated again for the mean values without four-phonon scattering and with one isotope of each element, but is held at 0.17 W/(m K).", "By the fitted force constants, the lowest optical mode at Γ is 44 cm⁻¹, with 64% of its kinetic energy on Te (43% on Te2 and 20% on Te1) and 28% on Sr (23% on Sr1); and the lowest mode of the waves that double the cell, at q = (1/2, 1/2, 1/2), is 15 cm⁻¹, with 54% of its kinetic energy on Te (29% on Te2 and 25% on Te1) and 40% on Sr (21% on Sr1 and 19% on Sr2). Under 40 cm⁻¹ the fit can be off by tens of cm⁻¹, and can hide a weak instability. A mode can be low because its atoms are heavy, so these shares needn't show which atom is held most loosely.", "At 600 K its phonons are strongly damped. Heat then also shifts their frequencies, which is left out, and can change the value by a third or more.", "A separate calculation of its harmonic spectrum, by frozen waves, found no imaginary mode at its own wavevectors.", "The remaining notes are on the crystal's structure and ground state.", "Another structure of this formula, one built by analogy with a form of SrHfS₃, in space group Pnma, lies 22 meV per atom below the crystal."]}, "run_times": {"this_property": ["Drawing of randomly displaced supercells: 2 s on 4 vCPUs (Intel Xeon).", "r²SCAN+rVV10 single point, 146 runs: from 8 s (30 atoms, 2×2×2 k-mesh) to 77 s (50 atoms, 4 k-points) on 16 vCPUs, summing to 66 min.", "r²SCAN DFPT permittivity and Born charges with their ground state (10 atoms, 63 k-points, 216-point k-mesh for the density and further k-points of its own for the field's response): 6.2 min on 16 vCPUs (Intel Xeon).", "phono3py and FourPhonon, phonon Boltzmann transport with three-phonon scattering and randomly sampled four-phonon processes, after a fit of force constants to given forces (10 atoms, 990 three-phonon q-points): 6.9 min on 16 vCPUs (AMD EPYC).", "Together these used 21 vCPU-hours."]}}